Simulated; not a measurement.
{"formula": "Na2CrCl2F2", "space_group": "P-1", "property": "effective masses", "method": {"name": "r²SCAN+U without spin–orbit coupling or phonons, as the bare bands' conductivity masses, averaged over each edge's carriers at 300 K", "program": "The DFT code and BoltzTraP2 26.3.1"}, "notes": ["A carrier's mass is the harmonic mean over directions.", "The distance to the next band is the least at one k-point, among the states within 0.1 eV of the edge.", "The moments are held in their order, which a real crystal may have lost at 300 K. Another order, even of nearly the same energy, can halve or double a heavy mass.", "Values are capped at 50 mₑ. A heavier mass is only rough, and the interpolation's noise can make it far too light.", "These masses can depend strongly on the U, and with the same U two codes differed by a quarter in one of our tests. Real carriers in such a crystal may hop as small polarons, which are left out.", "The remaining notes are on the crystal's structure and ground state.", "In our tests on five chlorides and bromides, the gap in r²SCAN with a U was up to 1.5 eV too narrow. We have tested no fluoride, whose gap may be several eV too narrow.", "r²SCAN+U can choose the wrong magnetic order, or give one to a crystal that really has none."], "caution": "Some of these results are doubtful; see the notes after them.", "values": {"electron_mass_mₑ": 2.5, "electron_masses_by_direction_mₑ": {"at 17° from [11−1]": 1.1, "at 18° from [1−11]": 3.5, "at 13° from [1−1−1]": 21}, "electron_density_of_states_mass_mₑ": 3.9, "effective_density_of_conduction_states_at_300_K_per_cm3": 1.9e+20, "distance_to_the_next_conduction_band_of_its_spin_eV": 1.01, "hole_mass_mₑ": 7.1, "hole_masses_by_direction_mₑ": {"at 4° from a": 2.5, "at 15° from [01−1]": 38, "at 9° from [1−1−1]": "over 50"}, "hole_density_of_states_mass_mₑ": 14, "effective_density_of_valence_states_at_300_K_per_cm3": 1.3e+21, "distance_to_the_next_valence_band_of_its_spin_eV": 0.85}, "structure": {"cell": {"a": 3.783, "b": 6.045, "c": 6.281, "alpha": 69.27, "beta": 84.6, "gamma": 72.09}, "sites": [["Na", "2i", 0.2706, 0.3815, 0.2415], ["Cr", "1a", 0, 0, 0], ["Cl", "2i", 0.3793, 0.2138, 0.707], ["F", "2i", 0.1611, 0.7134, 0.9016]], "relaxed_in": "r²SCAN+U (U = 1 eV on Cr)", "starting_structure": "a calculated one from the Alexandria database"}, "ground_state": {"method": "r²SCAN+U", "program": "dft", "energy_above_hull_meV_per_atom": 14, "magnetic_order": "antiferromagnetic"}, "notes_on_the_results": {"notes": ["Holes: 2.52 mₑ at 4° from a, 38.0 at 15° from [01−1] and 7800 at 9° from [1−1−1], with a harmonic mean of 7.08. Their density-of-states mass, with all bands and valleys, is 13.7 mₑ. At the edge's own wavevector, the next band of its spin lies 1.01 eV lower. Among the states within 0.1 eV of the edge, that vertical distance falls to about 0.85 eV.", "The gap of these bands, 2.19 eV, is well under HSE06's, 3.78, but HSE06 can overstate the gaps of such compounds, so either may be the nearer.", "The magnetic cell is twice as large as the crystal's primitive cell. That folds the bands, so the next band can be the same one, brought from another wavevector.", "The remaining notes are on the crystal's structure and ground state.", "The lowest calculated mixture of competing phases rests on the fitted energy of Cr, with which that metal's compounds are usually off by 0.1 eV for each of its atoms, and seldom by over 0.3. Alloys and other metal-rich compounds of Cr are left out in r²SCAN+U, and one of them might lower the mixture."], "on_the_method": {"known_error": "We have no test on magnets or on bands as narrow as its holes', whose masses depend strongly on the functional and the U, and whose real carriers often hop as small polarons."}}, "run_times": {"this_property": ["r²SCAN+U single point with band energies, 5 runs (14 atoms, 150 k-points, spin-polarised): from 19 s (bands at 320 k-points) to 33 s (bands at 302 k-points) on 16 vCPUs, summing to 2.3 min.", "BoltzTraP2, band interpolation and Boltzmann transport (14 atoms, 4 bands, 567 irreducible k-points): 14 s on 4 vCPUs (Intel Xeon).", "Together these used 38 vCPU-minutes."]}}